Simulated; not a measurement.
{"formula": "Mg8AgAu2", "space_group": "C2/m", "property": "Bader charges", "method": {"name": "r²SCAN, with Bader's analysis of the density", "program": "our DFT code", "known_error": "In our tests on over 100 crystals, our DFT code's and VASP's mean charges of an element differed by 0.01 e in the median, and by about 0.3 e at most, in perchlorates, where our DFT code's match a calculation with all the electrons."}, "notes": ["Sites are numbered by element in the order of the structure's list, and are given only where an element's atoms differ by 0.05 e or more.", "A Bader charge is not an oxidation state: in a salt it's usually smaller, and in an alloy it also counts how the atoms share the space.", "Our own script averages the atoms' charges, and gives any maximum of the density on a bond between two like atoms of a non-metal or metalloid to those atoms.", "Electrons between the atoms, as in an electride, count as an atom's unless the density has a maximum there.", "The values leave out spin–orbit coupling."], "values": {"mean_charges_e": {"Mg": 1.33, "Ag": -3.15, "Au": -3.74}, "charges_of_unlike_sites_e": {"Mg1": 1.43, "Mg2": 1.27, "Mg3": 1.31}, "mean_basin_volumes_Å3": {"Mg": 9.4, "Ag": 51.1, "Au": 51.7}}, "structure": {"cell": {"a": 7.894, "b": 12.25, "c": 4.983, "beta": 107.28}, "sites": [["Mg", "4g", 0, 0.2305, 0], ["Mg", "4i", 0.3784, 0, 0.1932], ["Mg", "8j", 0.1969, 0.122, 0.5941], ["Ag", "2a", 0, 0, 0], ["Au", "4h", 0, 0.3109, 0.5]], "relaxed_in": "r²SCAN", "starting_structure": "a calculated one from the Alexandria database"}, "ground_state": {"method": "r²SCAN", "program": "our DFT code", "energy_above_hull_meV_per_atom": 94, "magnetic_order": "none"}, "run_times": {"this_property": ["Our DFT code, r²SCAN single point with Bader charges (11 atoms, 384 k-points): 33 s on 16 vCPUs (Intel Xeon)."]}}